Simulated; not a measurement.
{"formula": "LiAuBr2", "space_group": "R-3m", "property": "band gap", "method": {"name": "HSE06, without phonons or spin–orbit coupling, but for the values that name the coupling", "program": "dft", "known_error": "In our tests on 150 semiconductors to which it gave 1 to 4 eV, HSE06 missed the measured gap by 0.3 eV on average, and was up to about 1 eV too narrow in ionic ones."}, "notes": ["HSE06's band edges were sought on its k-mesh, at points where the ground state's bands lie at or near their edges, and where its own levels pointed to a narrower gap. So a place that symmetry doesn't fix is usually taken from those bands, and is only rough.", "The change that spin–orbit coupling makes to the gap is from HSE06 made self-consistent with it.", "In our tests on 16 gaps under 4 eV, HSE06 with the coupling was 0.2 eV narrower than measured on average, and it can be 1 eV narrower in an ionic crystal.", "Coordinates of k are in the reciprocal axes of the conventional cell."], "values": {"band_gap_eV": 3.63, "gap_type": "indirect", "valence_top_at": "near k = (0, 0.1, 1.17)", "conduction_bottom_at": "Γ", "least_direct_gap_eV": 3.88, "least_direct_gap_at": "Γ", "band_gap_with_spin_orbit_eV": 3.39, "least_direct_gap_with_spin_orbit_eV": 3.62}, "structure": {"cell": {"a": 3.886, "c": 23.036}, "sites": [["Li", "3a", 0, 0, 0], ["Au", "3b", 0, 0, 0.5], ["Br", "6c", 0, 0, 0.3955]], "relaxed_in": "r²SCAN+rVV10", "starting_structure": "a calculated one from the Alexandria database"}, "ground_state": {"method": "r²SCAN+rVV10", "program": "dft", "energy_above_hull_meV_per_atom": 85, "band_gap_eV": 2.77, "band_gap_with_spin_orbit_eV": 2.52, "magnetic_order": "none"}, "run_times": {"this_property": ["HSE06 single point with band energies, 2 runs (4 atoms): 8 s (49 k-points, bands at 2 k-points) and 9 s (100 k-points, bands at 5 k-points) on 16 vCPUs (Intel Xeon).", "HSE06+SOC single point with band energies (4 atoms, 49 k-points, bands at 2 k-points): 33 s on 16 vCPUs (Intel Xeon).", "Together these used 13 vCPU-minutes."]}}